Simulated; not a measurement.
{"formula": "Sr3Fe3TaSi2O14", "space_group": "P321", "property": "effective masses", "method": {"name": "r²SCAN+U without spin–orbit coupling or phonons, as the bare bands' conductivity masses, averaged over each edge's carriers at 300 K", "program": "The DFT code and BoltzTraP2 26.3.1"}, "notes": ["A carrier's mass is the harmonic mean over directions.", "The distance to the next band is the least at one k-point, among the states within 0.1 eV of the edge.", "The masses are averaged over magnetic domains.", "A density-of-states mass is that of one band with both spins which would hold as many carriers.", "The moments are held in their order, which a real crystal may have lost at 300 K. Another order, even of nearly the same energy, can halve or double a heavy mass.", "These masses can depend strongly on the U, and with the same U two codes differed by a quarter in one of our tests. Real carriers in such a crystal may hop as small polarons, which are left out.", "The remaining notes are on the crystal's structure and ground state.", "In our tests on oxides, the gap in r²SCAN with a U missed measured ones by 0.5 eV on average, and was about as often too wide as too narrow.", "r²SCAN+U can choose the wrong magnetic order, or give one to a crystal that really has none."], "caution": "Some of these results are doubtful; see the notes after them.", "values": {"electron_mass_mₑ": 13, "electron_masses_by_direction_mₑ": {"in the ab plane": 13, "along c": 14}, "electron_density_of_states_mass_mₑ": 5.8, "effective_density_of_conduction_states_at_300_K_per_cm3": 3.5e+20, "conduction_bottom_at": "M", "distance_to_the_next_conduction_band_of_its_spin_eV": 0.0, "distance_to_the_conduction_bottom_of_the_other_spin_eV": 0.11, "hole_mass_mₑ": 5.4, "hole_masses_by_direction_mₑ": {"in the ab plane": 6.8, "along c": 3.8}, "hole_density_of_states_mass_mₑ": 2.8, "effective_density_of_valence_states_at_300_K_per_cm3": 1.2e+20, "valence_top_at": "L", "distance_to_the_next_valence_band_of_its_spin_eV": 0.06, "distance_to_the_valence_top_of_the_other_spin_eV": 0.27}, "structure": {"cell": {"a": 8.324, "c": 5.15}, "sites": [["Sr", "3e", 0.4303, 0, 0], ["Fe", "3f", 0.7515, 0, 0.5], ["Ta", "1a", 0, 0, 0], ["Si", "2d", "1/3", "2/3", 0.4608], ["O", "2d", "1/3", "2/3", 0.7716], ["O", "6g", 0.0859, 0.2193, 0.7706], ["O", "6g", 0.1671, 0.6923, 0.3292]], "relaxed_in": "r²SCAN+U (U = 2.5 eV on Fe)", "starting_structure": "a calculated one from the Materials Cloud three-dimensional crystals database, as copied in the data set Massive Atomic Diversity"}, "ground_state": {"method": "r²SCAN+U", "program": "dft", "energy_above_hull_meV_per_atom": 10, "magnetic_order": "ferrimagnetic", "kind_of_order_is_decided_in_this_method": false}, "notes_on_the_results": {"notes": ["The remaining notes are on the crystal's structure and ground state.", "The magnetic order is undecided, since most of the net moment is that of Fe spins, alone or in chains or layers, on which the other spins' couplings largely cancel, and no order was obtained that differs only in that these alternate.", "A non-collinear magnetic order, of which none was calculated, is likely to be lower."], "on_the_method": {"known_error": "We have no test on magnets or on bands as narrow as its electrons' and holes', whose masses depend strongly on the functional and the U, and whose real carriers often hop as small polarons."}}, "run_times": {"this_property": ["r²SCAN+U single point with band energies, 4 runs (23 atoms, 200 k-points, spin-polarised): from 2.8 min (bands at 63 k-points) to 4.5 min (bands at 320 k-points) on 16 vCPUs, summing to 14 min.", "BoltzTraP2, band interpolation and Boltzmann transport (23 atoms, 17 bands, 295 irreducible k-points): 9 s on 4 vCPUs (AMD EPYC).", "Together these used 3.7 vCPU-hours."]}}